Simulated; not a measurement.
{"formula": "Hf2PdCu3", "space_group": "P4mm", "property": "Bader charges", "method": {"name": "r²SCAN, with Bader's analysis of the density", "program": "our DFT code", "known_error": "In our tests on over 100 crystals, our DFT code's and VASP's mean charges of an element differed by 0.01 e in the median, and by about 0.3 e at most, in perchlorates, where our DFT code's match a calculation with all the electrons."}, "notes": ["Sites are numbered by element in the order of the structure's list, and are given only where an element's atoms differ by 0.05 e or more.", "A Bader charge is not an oxidation state: in a salt it's usually smaller, and in an alloy it also counts how the atoms share the space.", "Our own script averages the atoms' charges, and gives any maximum of the density on a bond between two like atoms of a non-metal or metalloid to those atoms.", "Electrons between the atoms, as in an electride, count as an atom's unless the density has a maximum there.", "The values leave out spin–orbit coupling."], "caution": "The crystal's structure or ground state is in some doubt; see the notes after the results.", "structure": {"cell": {"a": 3.338, "c": 8.297}, "sites": [["Hf", "1a", 0, 0, 0], ["Hf", "1b", 0.5, 0.5, 0.4961], ["Pd", "1a", 0, 0, 0.667], ["Cu", "1a", 0, 0, 0.3217], ["Cu", "1b", 0.5, 0.5, 0.1719], ["Cu", "1b", 0.5, 0.5, 0.8353]], "relaxed_in": "r²SCAN", "starting_structure": "a calculated one from the Open Quantum Materials Database"}, "values": {"mean_charges_e": {"Hf": 1.58, "Pd": -1.12, "Cu": -0.68}, "charges_of_unlike_sites_e": {"Hf1": 1.5, "Hf2": 1.65, "Cu1": -0.69, "Cu2": -0.72, "Cu3": -0.62}, "mean_basin_volumes_Å3": {"Hf": 13.7, "Pd": 19.1, "Cu": 15.3}}, "ground_state": {"method": "r²SCAN", "program": "our DFT code", "energy_above_hull_meV_per_atom": 26, "magnetic_order": "ferromagnetic", "kind_of_order_is_decided_in_this_method": false}, "notes_on_the_results": {"notes": ["The remaining notes are on the crystal's structure and ground state.", "The magnetic order is undecided, since a rougher run with opposed spins, which are slight within the atomic spheres, ended near or below parallel spins and wasn't followed up. DFT often gives a metal weak moments that the real one lacks, so this one's may not be real."]}, "run_times": {"this_property": ["Our DFT code, r²SCAN single point with Bader charges (6 atoms, 968 k-points, spin-polarised): 2.2 min on 4 vCPUs (AMD EPYC)."]}}